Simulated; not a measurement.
{"formula": "AgAlCr4Te8", "space_group": "F-43m", "property": "refractive index and optical absorption", "method": {"name": "r²SCAN+rVV10 by independent particles, moved to HSE06's gap, without excitons, local fields, phonons or spin–orbit coupling", "program": "dft"}, "notes": ["HSE06 can open a false gap in a magnetic chalcogenide, pnictide or intermetallic compound of V, Cr, Fe, Co or Ni that is really a metal, or make a real gap far too wide: in one of our tests three times the measured one.", "The remaining notes are on the crystal's structure and ground state.", "r²SCAN+rVV10 can choose the wrong magnetic order, or give one to a crystal that really has none."], "caution": "Some of these results are doubtful; see the notes after them.", "values": {"refractive_index_at_589_nm": null, "onset_of_direct_absorption_at_1_per_μm_eV": null}, "structure": {"cell": {"a": 11.445}, "sites": [["Ag", "4a", 0, 0, 0], ["Al", "4c", 0.25, 0.25, 0.25], ["Cr", "16e", 0.6279, 0.6279, 0.6279], ["Te", "16e", 0.3837, 0.3837, 0.3837], ["Te", "16e", 0.8629, 0.8629, 0.8629]], "relaxed_in": "r²SCAN+rVV10", "starting_structure": "a calculated one, made by putting other elements into a structure from the Materials Project or the Crystallography Open Database and relaxing it with the learned potential PET-OMat"}, "ground_state": {"method": "r²SCAN+rVV10", "program": "dft", "energy_above_hull_meV_per_atom": 0, "magnetic_order": "ferromagnetic", "kind_of_order_is_decided_in_this_method": false}, "notes_on_the_results": {"notes": ["The unshifted direct gap is under 0.15 eV. The dipoles grow as one over that gap, and a shift doesn't shrink them, so the absorption near the edge can be far too high. So none of the figures in these notes is given as a value.", "Optical spectrum by independent particles, in the DFT code with r²SCAN+rVV10, without excitons, local fields, phonons or spin–orbit coupling. Every transition is moved up by 0.35 eV, which makes the least direct gap 0.47 eV, as in HSE06. The band gap in HSE06 is 0.38 eV, and without phonons nothing is absorbed between the two.", "The transition across r²SCAN+rVV10's least direct gap, at Γ, is weak: its Kane energy 2|p|²/m is 0.85 eV, as a mean over polarisations. That is summed over the 3 transitions within about 0.03 eV of the lowest. The first one at that point whose mean Kane energy is 1 eV or more lies 1.14 eV higher.", "Averaged over polarisations, absorption reaches 1 per μm (10⁴ cm⁻¹) at 1.30 eV, which is 0.92 eV above the band gap of 0.38 eV, and 10 per μm at 1.45 eV. At 589 nm (2.10 eV) it is 36 per μm. Direct absorption that is under 1 per μm, but can still matter in a thick piece, begins at the least direct gap of 0.47 eV.", "Up to 7 eV, the mean ε₂ has peaks of 0.69 at 0.6 eV, 12 at 2.1 eV and 11 at 4.0 eV.", "With the ions held, the mean permittivity is 12.65 in the static limit, for a long-wave index of 3.56. At 589 nm the refractive index is 3.87. That photon's energy lies above the direct gap, so the index there is the real part of a complex one, and can change fast with the wavelength. The index doesn't rise from 656 nm to 486, where it is 3.96 and 3.39, so it has no Abbe number.", "Sunlight (AM1.5G) offers 67.1 mA/cm² above the band gap of 0.38 eV, of which a film 500 nm thick on a mirror, with no reflection at its front, absorbs 48.3 by direct transitions. With only the radiative loss of a perfect absorber with that gap, the film's efficiency would be 6.0%.", "The shift exceeds the gap that it corrects, so the strength of the absorption near the edge is uncertain. In a magnet one shift for all transitions is crude, and those within an ion's own shell, which colour many such crystals, are missing. If p, d or f levels of Te form a band edge, spin–orbit coupling mixes them, which can brighten a weak or forbidden transition, though not one that parity forbids.", "The remaining notes are on the crystal's structure and ground state.", "The magnetic order is undecided, since the lowest states are too close to rank with confidence.", "The gap depends on the order: in r²SCAN+rVV10 and on the same k-points, another state, with opposed spins and no net moment, has a gap that is 0.45 eV wider.", "Calculated moments can open a gap as narrow as this crystal's in one that is really a metal, as r²SCAN's do in TaSe₂, though a real gap may also be wider."], "on_the_method": {"known_error": "Our tests don't cover a spectrum that fails its checks."}}, "run_times": {"this_property": ["HSE06 single point with band energies, 2 runs (14 atoms, 3×3×3 k-mesh, spin-polarised): 82 s (bands at 2 k-points) and 98 s (bands at 3 k-points) on 16 vCPUs (AMD EPYC).", "PBEsol+U single point, 6 runs (14 atoms, 2×2×2 k-mesh, spin-polarised): 8 to 15 s each on 4 vCPUs (AMD EPYC), summing to 73 s.", "PBEsol+U search for the lowest filling of the orbitals (14 atoms, 2×2×2 k-mesh, spin-polarised, light settings): 97 s on 4 vCPUs (AMD EPYC).", "HSE06 single point with band energies (14 atoms, 3×3×3 k-mesh, bands at 3 k-points, spin-polarised): 3.0 min on 16 vCPUs (AMD EPYC).", "r²SCAN+rVV10 single point with independent-particle optics, 2 runs (14 atoms, 128 k-points, spin-polarised): 2.2 min (1 k-point for the optics, 39 empty bands) and 20 min (88 empty bands) on 4 vCPUs (AMD EPYC).", "Together these used 3.3 vCPU-hours."]}}